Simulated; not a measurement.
{"formula": "AgInSe2", "space_group": "I-42d", "property": "the electronic and static permittivities, Born charges and optical vibrations at Γ", "method": {"name": "the dielectric response, starting from the crystal as relaxed in B3LYP", "program": "our DFT code", "as_run": ["Our DFT code calculated the response to a field and the vibrations at Γ by perturbation theory in B3LYP, for the relaxed crystal. The force constants come from a coarser k-mesh than usual, and are corrected by the change that r²SCAN shows between the two."], "in_general": "Perturbation theory gives the electronic permittivity and, except in most magnets, the Born charges. Where it can't take the ground state's functional, another stands in. Harmonic vibrations give the ions' part. Against measurements, r²SCAN's electronic permittivity was typically 5% off (HSE06's 2%), at worst 31% high or 66% low, and the top frequency 3%. Across 120 crystals, r²SCAN's static permittivity was typically 4% off below 20, and 21% above. Our DFT code gives the electrons' response and force constants. A repeat uses VASP. Our own scripts take slopes where runs give only forces or Berry phases, impose symmetry and sum rules, find the modes, and apply Gonze and Lee's formulas."}, "notes": ["Our DFT code calculated the response to a field and the vibrations at Γ by perturbation theory in B3LYP, for the relaxed crystal. The force constants come from a coarser k-mesh than usual, and are corrected by the change that r²SCAN shows between the two."], "caution": "Some of these results are doubtful; see the notes after them.", "structure": {"cell": {"a": 6.279, "c": 12.107}, "sites": [["Ag", "4a", 0, 0, 0], ["In", "4b", 0, 0, 0.5], ["Se", "8d", 0.2623, 0.25, 0.125]], "relaxed_in": "B3LYP", "starting_structure": "a measured one from the Crystallography Open Database"}, "values": {"electronic_permittivity": null, "static_permittivity": null, "refractive_index": null, "birefringence": null, "lowest_optical_vibration_at_Γ_in_cm⁻¹": null, "highest_vibration_at_Γ_without_the_longitudinal_shift_in_cm⁻¹": null, "highest_vibration_at_Γ_with_the_longitudinal_shift_in_cm⁻¹": null}, "notes_on_the_results": {"notes": ["This tool's values are printed only as calculated, and are too unsure to count as results. The response to a field didn't converge with the k-points of our usual mesh, and no finer one was run.", "Electronic permittivity ε∞, with the ions held: 6.84 in the plane of a and b and 6.96 along c, with a mean of 6.88. Well below the gap and above the vibrations, the mean gives a refractive index of 2.623, and the birefringence is 0.022, with the higher index for a field along c.", "Born charges in e, as means over directions: Ag +1.44, In +2.91, Se −2.18 (principal values −2.91, −1.96 and −1.66).", "Static permittivity, with the ions free and the cell held: 10.5 in the plane of a and b and 10.9 along c, with a mean of 10.6. Of the 3.73 that the ions add to the mean, 1.04 comes from the vibration at 185 cm⁻¹ (kinetic energy 52% In and 48% Se), 0.82 from that at 129 cm⁻¹ (71% Se and 20% Ag) and 0.50 from that at 101 cm⁻¹ (45% Ag, 33% In and 22% Se). The lowest vibration that adds 0.1 or more is at 65 cm⁻¹ (47% In, 33% Ag and 20% Se), and adds 0.11. The polar vibrations' mean frequency, weighted by what each adds and taken over inverse squares, is 135 cm⁻¹. That leaves out those under 65 cm⁻¹, which together add only 0.04.", "Optical vibrations at Γ, without the longitudinal shift, in cm⁻¹: 35* (×2), 48*, 52, 65* (×2), 101* (×2), 123, 129*, 133* (×2), 135, 154, 181, 185* (×2), 189, 196* (×2), 196*. Those marked * are infrared-active. The lowest one's kinetic energy is 70% Ag and 23% Se, and the highest one's 72% Se and 28% In. With the field that a long polar wave brings, the highest frequency in any direction is 220 cm⁻¹, and that vibration's kinetic energy is 64% Se and 35% In."], "on_the_method": {"caveats": ["This tool's values are printed only as calculated, and are too unsure to count as results."]}}, "run_times": {"this_calculation": ["Our DFT code, B3LYP DFPT Γ-point phonons with their ground state (8 atoms, 16 k-points): 4.8 min on 16 vCPUs (AMD EPYC).", "Our DFT code, r²SCAN DFPT Γ-point phonons with their ground state (8 atoms, 16 k-points): 3.1 min on 4 vCPUs (Intel Xeon).", "Our DFT code, r²SCAN DFPT Γ-point phonons with their ground state (8 atoms, 200 k-points): 4.3 min on 16 vCPUs (AMD EPYC).", "Our DFT code, B3LYP single point (8 atoms, 32 k-points): 35 s on 16 vCPUs (AMD EPYC).", "Our DFT code, B3LYP DFPT permittivity and Born charges with their ground state (8 atoms, 32 k-points): 3.7 min on 16 vCPUs (AMD EPYC).", "Together these used 3.8 vCPU-hours."]}}